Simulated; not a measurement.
{"formula": "CsNiScS3", "space_group": "P2_1/m", "property": "electric field gradients and quadrupole couplings", "method": {"name": "r²SCAN+rVV10", "program": "our DFT code", "known_error": "In our tests on 74 crystals, none a known magnet or with a U, 83 quadrupole couplings lay typically 10% from the measured ones, but small ones can be far off, and in four salts with nearly degenerate d orbitals Fe's Mössbauer splittings were mostly 1.6 to 3 times too large."}, "notes": ["The gradients are for atoms at rest. Vzz is the tensor's principal value of largest size. A coupling is the size of eQVzz/h, for the isotope's tabulated quadrupole moment Q (Stone, IAEA, INDC(NDS)-0833, 2021). A site's number counts its element's sites in the structure's order.", "The gradient at Ni is less sure than the known error says. In our repeats of gradients over 0.3 × 10²¹ V/m² that passed our other checks, our DFT code's and VASP's sizes differed by over a quarter at 17 of 48 sites of Ni and 12 of 44 of Ir, against 4% of all others.", "The gradients are those of the magnetic state, whose order, uneven filling of the orbitals or slight distortion can give a site a gradient or an asymmetry that the structure's symmetry forbids. Where it makes a site's atoms differ, the largest is given. An NQR line leaves out the hyperfine field of that order, which would split it.", "The remaining notes are on the crystal's structure and ground state.", "Without a U, r²SCAN+rVV10 can turn an insulating sulfide or selenide with moments into a metal, as r²SCAN did GaV₄S₈ in our tests, though most such metals had no gap in HSE06 either.", "r²SCAN+rVV10 can give a metal moments that are too large, or that the real one lacks, and can choose the wrong order."], "caution": "Some of these results are doubtful; see the notes after them.", "values": {"sites": {"Cs": {"Vzz_1e21_V_per_m2": -10.1, "asymmetry": 0.57, "isotope": "133Cs", "quadrupole_coupling_size_MHz": 0.839, "highest_NQR_line_MHz": 0.174}, "Ni": {"Vzz_1e21_V_per_m2": 2.35, "asymmetry": 0.72, "isotope": "61Ni", "quadrupole_coupling_size_MHz": 9.21, "highest_NQR_line_MHz": 4.98}, "Sc": {"Vzz_1e21_V_per_m2": 1.17, "asymmetry": 0.31, "Vzz_axis": "towards a neighbouring S", "isotope": "45Sc", "quadrupole_coupling_size_MHz": 6.23, "highest_NQR_line_MHz": 1.32}, "S1": {"Vzz_1e21_V_per_m2": 5.99, "asymmetry": 0.17, "isotope": "33S", "quadrupole_coupling_size_MHz": 10.1, "highest_NQR_line_MHz": 5.05}, "S2": {"Vzz_1e21_V_per_m2": -0.72, "asymmetry": 0.08, "isotope": "33S", "quadrupole_coupling_size_MHz": 1.2, "highest_NQR_line_MHz": 0.602}, "S3": {"Vzz_1e21_V_per_m2": -4.56, "asymmetry": 0.57, "isotope": "33S", "quadrupole_coupling_size_MHz": 7.65, "highest_NQR_line_MHz": 4.02}}}, "structure": {"cell": {"a": 9.13, "b": 3.765, "c": 9.434, "beta": 113.84}, "sites": [["Cs", "2e", 0.2184, 0.25, 0.2468], ["Ni", "2e", 0.0784, 0.25, 0.5998], ["Sc", "2e", 0.6665, 0.25, 0.1354], ["S", "2e", 0.1341, 0.25, 0.854], ["S", "2e", 0.5182, 0.25, 0.8452], ["S", "2e", 0.815, 0.25, 0.4475]], "relaxed_in": "r²SCAN+rVV10", "starting_structure": "a calculated one from the Alexandria database"}, "ground_state": {"method": "r²SCAN+rVV10", "program": "our DFT code", "energy_above_hull_meV_per_atom": 62, "magnetic_order": "antiferromagnetic", "kind_of_order_is_decided_in_this_method": false}, "notes_on_the_results": {"notes": ["At Cs, Ni, S1, S2 and S3, a coarser mesh of k-points may change the gradient by up to a quarter, or by 0.04 × 10²¹ V/m² where it is small.", "The remaining notes are on the crystal's structure and ground state.", "The magnetic order is undecided, since the lowest states are too close to rank with confidence."]}, "run_times": {"this_property": ["Our DFT code, r²SCAN+rVV10 single point with electric field gradients, 2 runs (24 atoms, spin-polarised): 54 s (160 k-points) and 2.2 min (330 k-points) on 16 vCPUs (Intel Xeon)."]}}